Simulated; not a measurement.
{"formula": "HgCdSe2", "space_group": "R3m", "property": "band gap", "method": {"name": "HSE06, without phonons or spin–orbit coupling, but for the values that name the coupling", "program": "dft"}, "notes": ["The change that spin–orbit coupling makes to the gap is from HSE06 made self-consistent with it.", "In our tests on 16 gaps under 4 eV, HSE06 with the coupling was 0.2 eV narrower than measured on average, and it can be 1 eV narrower in an ionic crystal."], "caution": "The crystal's structure or ground state is in some doubt; see the notes after the results.", "structure": {"cell": {"a": 4.334, "c": 21.164}, "sites": [["Hg", "3a", 0, 0, 0], ["Cd", "3a", 0, 0, 0.4992], ["Se", "3a", 0, 0, 0.1258], ["Se", "3a", 0, 0, 0.6243]], "relaxed_in": "r²SCAN+rVV10", "starting_structure": "a calculated one from the Alexandria database"}, "values": {"band_gap_eV": 0.53, "gap_type": "direct", "valence_top_at": "Γ", "conduction_bottom_at": "Γ", "least_direct_gap_eV": 0.53, "band_gap_with_spin_orbit_eV": 0.41, "least_direct_gap_with_spin_orbit_eV": 0.41}, "ground_state": {"method": "r²SCAN+rVV10", "program": "dft", "energy_above_hull_meV_per_atom": 16, "band_gap_eV": 0.0, "band_gap_with_spin_orbit_eV": 0.0, "magnetic_order": "none"}, "notes_on_the_results": {"notes": ["The structure was relaxed as a metal's, since r²SCAN+rVV10 leaves it no gap.", "The remaining notes are on the crystal's structure and ground state.", "The ground state's bands, in r²SCAN+rVV10, touch or overlap only slightly, and that functional can close a real gap."], "on_the_method": {"known_error": "In our tests on 27 semiconductors to which it gave under 1 eV, HSE06 missed the measured gap by 0.2 eV on average."}}, "run_times": {"this_property": ["HSE06 single point (4 atoms, 196 k-points): 11 s on 16 vCPUs (AMD EPYC).", "HSE06 single point with band energies (4 atoms, 196 k-points, bands at 3 k-points): 28 s on 16 vCPUs (AMD EPYC).", "HSE06+SOC single point (4 atoms, 196 k-points): 77 s on 16 vCPUs (AMD EPYC).", "HSE06+SOC single point with band energies (4 atoms, 196 k-points, bands at 3 k-points): 3.8 min on 16 vCPUs (AMD EPYC).", "Together these used 92 vCPU-minutes."]}}